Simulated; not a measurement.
{"formula": "Ba2LaBiO6", "space_group": "I4/m", "property": "effective masses", "method": {"name": "r²SCAN without spin–orbit coupling or phonons, as the bare bands' conductivity masses, averaged over each edge's carriers at 300 K", "program": "The DFT code and BoltzTraP2 26.3.1", "known_error": "In our tests against HSE06 with spin–orbit coupling, r²SCAN's mean masses were 8% off for the electrons of 12 semiconductors and 13% off for the holes of nine, which were mostly too light."}, "notes": ["A carrier's mass is the harmonic mean over directions.", "The distance to the next band is the least at one k-point, among the states within 0.1 eV of the edge.", "Spin–orbit coupling on its heavy atoms can change the masses markedly.", "Coordinates of k are in the reciprocal axes of the conventional cell.", "The remaining notes are on the crystal's structure and ground state.", "The gap in r²SCAN is typically 20 to 30% too narrow, by our tests."], "structure": {"cell": {"a": 6.188, "c": 8.9}, "sites": [["Ba", "4d", 0, 0.5, 0.25], ["La", "2a", 0, 0, 0], ["Bi", "2b", 0, 0, 0.5], ["O", "4e", 0, 0, 0.2633], ["O", "8h", 0.2104, 0.3202, 0]], "relaxed_in": "r²SCAN", "starting_structure": "a calculated one from the Open Quantum Materials Database"}, "values": {"electron_mass_mₑ": 0.5, "electron_density_of_states_mass_mₑ": 0.77, "effective_density_of_conduction_states_at_300_K_per_cm3": 1.7e+19, "conduction_bottom_at": "zone-boundary point k = (0.5, 0.5, 0)", "distance_to_the_next_conduction_band_eV": 3.35, "hole_mass_mₑ": 1.9, "hole_masses_by_direction_mₑ": {"in the ab plane": 1.7, "along c": 2.2}, "hole_density_of_states_mass_mₑ": 5.5, "effective_density_of_valence_states_at_300_K_per_cm3": 3.3e+20, "valence_top_at": "zone-boundary point k = (0.5, 0, 0.5)", "distance_to_the_next_valence_band_eV": 0.07}, "ground_state": {"method": "r²SCAN", "program": "dft", "energy_above_hull_meV_per_atom": 0, "magnetic_order": "none"}, "run_times": {"this_property": ["r²SCAN single point with band energies, 2 runs (10 atoms, 4×4×4 k-mesh): 11 s (bands at 48 k-points) and 11 s (bands at 57 k-points) on 4 vCPUs (AMD EPYC).", "r²SCAN single point with band energies, 4 runs (10 atoms, 4×4×4 k-mesh): from 8 s (bands at 268 k-points) to 10 s (bands at 320 k-points) on 16 vCPUs (AMD EPYC), summing to 36 s.", "BoltzTraP2, band interpolation and Boltzmann transport (10 atoms, 6 bands, 609 irreducible k-points): 25 s on 4 vCPUs (AMD EPYC).", "Together these used 13 vCPU-minutes."]}}